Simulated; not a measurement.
{"formula": "SnO2", "space_group": "P4_2/mnm", "property": "point defect", "of": {"defect": "interstitial B"}, "method": {"name": "r²SCAN supercell at one k-point, searched from several starting structures in PBEsol, relaxed in VASP, given its energies by single points in our DFT code, corrected for its size, and set against HSE06's band edges, with VASP's changes of energy in a larger supercell of 144 atoms", "program": "VASP 6.6.1 for the supercells' structures, with our DFT code for their energies, our DFT code for the band edges and the permittivity, and pydefect 0.10.1 for the correction", "known_error": "This sort of defect wasn't checked systematically, but donors' levels deeper than 0.1 eV were 0.4 eV from measured ones on average, and anion vacancies' 0.6 eV; formation energies were 0.5 eV off for Schottky and Frenkel pairs, nearly all in halides, and a like calculation of neutral oxygen vacancies was 0.8 eV off; those tests had no larger supercell. All those tests but the oxygen vacancies' had VASP's energies for the supercells, and not our DFT code's. The cells weren't relaxed again in our DFT code, which would usually change the energies only slightly."}, "notes": ["The remaining notes are on the crystal's structure and ground state.", "The gap of an oxide of Zn, Cd, In or tetravalent Sn in r²SCAN is often half the real one."], "caution": "Some of these results are doubtful; see the notes after them.", "values": {"host_band_gap_eV": 2.84, "stable_charges": [3, 2, 1, 0], "further_charges_may_be_stable": true, "transition_levels": [{"charges": "+3/+2", "above_valence_band_eV": 2.62, "below_conduction_band_eV": 0.22, "kind": "shallow donor"}, {"charges": "+2/+1", "above_valence_band_eV": 2.74, "below_conduction_band_eV": 0.1, "kind": "shallow donor"}, {"charges": "+1/0", "above_valence_band_eV": 2.81, "below_conduction_band_eV": 0.02, "kind": "shallow donor"}], "formation_energy_with_fermi_level_at_valence_band_top_eV": {"+3": -5.89, "+2": -3.27, "+1": -0.53, "0": 2.29}, "formation_energy_with_fermi_level_in_mid_gap_eV": -1.63, "growth_for_these_energies": {"favours_the_defect": "most", "chemical_potentials_from_elements_at_0_K_eV": {"B": -2.26}, "in_equilibrium_with": ["elemental Sn", "solid Sn₃B₄O₉ from OQMD"]}}, "structure": {"cell": {"a": 4.76, "c": 3.201}, "sites": [["Sn", "2a", 0, 0, 0], ["O", "4f", 0.3059, 0.3059, 0]], "relaxed_in": "r²SCAN", "starting_structure": "a measured one from the Crystallography Open Database"}, "ground_state": {"method": "r²SCAN", "program": "our DFT code", "energy_above_hull_meV_per_atom": 0, "magnetic_order": "none"}, "notes_on_the_results": {"notes": ["Charges from +3 to +1 were calculated, in a supercell of 72 atoms whose images lie 9.5 Å apart. There, at one mean-value k-point, away from Γ, VASP relaxed about 18 defect structures with PBEsol, and then, with r²SCAN, the best at each charge that the defect held. A relaxation stops, often at its first step in the second functional, once it is predicted to gain under 4 meV more in the first or 8 meV in the second, and that gain is counted. One that runs out of steps may have up to 50 meV left. The size correction (after Kumagai and Oba) uses a static permittivity of 9.6 to 11.9 by axis.", "Aligned by the mean electrostatic potential, HSE06's valence-band top lies 0.90 eV below r²SCAN's, and its conduction-band bottom 0.15 eV above r²SCAN's, whose gap is 1.80 eV with the supercell's settings. These values leave out spin–orbit coupling, which hardly changes the ground state's gap. Unless it is said below, a deep level stays put while those edges move, so its depth changes by that edge's shift.", "The formation energies and levels are from single points in our DFT code with r²SCAN, at the same k-point, on the structures that VASP relaxed: the perfect cell's and the defect's at charges of +3 and +1. The elements' energies are our DFT code's too, as the chemical potentials are. The structures, the spins, the orbitals that decide which states count, the band masses and the changes in the larger supercell are VASP's. So are r²SCAN's own gap and band edges above.", "With r²SCAN, VASP also relaxed the states that are stable or nearly so in a larger supercell, of 144 atoms whose images lie 13.5 Å apart, and corrected them likewise. That changed their energies by −0.11 eV at +3. The results include those changes, while the structures and any other state's energy are the first cell's. Counting from the valence-band top, the first cell alone gave (+3/+2) shallow, about 0.22 eV from the conduction-band bottom by a hydrogen-like model; (+2/+1) shallow, about 0.099 eV from the conduction-band bottom by a hydrogen-like model; (+1/0) shallow, about 0.025 eV from the conduction-band bottom by a hydrogen-like model. A still larger cell might move the formation energy by up to as much again, either way.", "The level (+3/+2) is shallow: no deeper state of its electron was found by a search that began in PBEsol, and a hydrogen-like model with a calculated band mass of 0.22 free-electron masses binds it by roughly 0.22 eV. The level (+2/+1) is shallow: no deeper state of its electron was found by a search that began in PBEsol, and a hydrogen-like model with a calculated band mass of 0.22 free-electron masses binds it by roughly 0.099 eV. The level (+1/0) is shallow: no supercell had that charge, and a hydrogen-like model with a calculated band mass of 0.22 free-electron masses binds it by roughly 0.025 eV.", "At a charge of +3, it has 4 O at 1.50 Å.", "From its element at 0 K, whatever else that would form, it costs 2.26 eV less.", "No run was made at a charge of 0, so a deeper state there isn't ruled out. No run was made at a negative charge, since the search stops where PBEsol shows no level of the defect's own for more electrons, so such a state isn't ruled out.", "O₂ is taken as no richer than at 1000 K and 1 bar, and all else is at 0 K. With the Fermi level less than 1.96 eV above the valence-band top its energy is below zero, so it would form until it had pushed the Fermi level back.", "The size correction reaches 1.9 eV in the first supercell, so the energy at a charge of +3 is less sure. Only the nearest neighbours are listed, so longer bonds may be left out. HSE06 often makes so wide a gap too narrow, by a few tenths of an eV or, in the widest, by over 2 eV, so levels may lie further from one edge or both than is given, and one just inside the true gap may be missed. The edges' error also passes into the formation energies of charged states, and of those with a shallow or localised carrier.", "The search started with this B in the crystal's open spaces, in a bond, and sharing a site with an atom of each element, though the outermost charges may have begun only in the open spaces. Where that left a charge with several likely forms, r²SCAN relaxed each, and chose among them. A lower form that none of the starts leads to isn't ruled out."]}, "run_times": {"this_property": ["Our DFT code, r²SCAN single point, 4 runs: from 2 s (6 atoms, 175 k-points) to 25 s (73 atoms, 1 k-point, charged cell) on 4 vCPUs, summing to 64 s.", "Our DFT code, HSE06 single point (6 atoms, 175 k-points): 9 s on 16 vCPUs (AMD EPYC).", "Our DFT code, r²SCAN single point with band energies (6 atoms, 250 k-points, bands at 4 k-points): 5 s on 4 vCPUs (AMD EPYC).", "Our DFT code, r²SCAN DFPT Γ-point phonons, permittivity and Born charges with their ground state (6 atoms, 192 k-points, further k-points of its own for the field's response): 4 s on one H100 GPU.", "pydefect, finite-size charge corrections, 21 runs: 2 to 4 s each on 4 vCPUs, summing to 55 s.", "Its runs, timed or not, include those on the perfect crystal, and any on an element, but not those behind its hull of competing phases."]}}